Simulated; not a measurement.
{"formula": "KHgFe2I8", "space_group": "P-1", "property": "orbital make-up of the electronic states", "method": {"name": "r²SCAN+U+rVV10 (U = 2.5 eV on Fe), with Löwdin's projections of the states", "program": "our DFT code", "known_error": "In our tests on eleven compounds of Cr to Ni, VASP's U, which acts on other orbitals than our DFT code's, gave the d states 1 to 9 points more of the valence edge, in one made the lowest empty state another band's, and moved the d states' centre up by up to 0.4 eV and the anion's p down by up to 0.6 in the five where those were compared, while another choice of orbitals often changes a share by 10 to 60% of itself."}, "notes": ["Our DFT code projects the states on free atoms' orbitals, made orthogonal by Löwdin's method, and our own script averages over energy, so counts and shares are approximate.", "A shell's centre is the mean energy of the middle 80% of its filled states, over all its element's atoms, and its marks are the means around their 10% and 90% points. Its count includes its share of the bonds, so a formally empty shell has one too.", "Energies are from the Fermi level, and states are counted down to −12 eV, or −17 for K 3p, Hg 5d and I 5p. A shell may have gaps between its marks, so its centre is a mean and needn't be a level. Weight in a distant band can pull a mark far out, and the centre too.", "The U lowers the filled states of the shell that it acts on and raises the empty ones, so these figures depend on its size.", "Densities of states are of both spins, and are converged to about 5%, except beside narrow peaks and in dips. Those at the Fermi level are averaged over about 0.1 eV, so beside a steep edge they take in its tail.", "The empty d shell of K isn't projected on, though those of Ca, Sr and Ba are. So the other atoms' figures take in part of that weight, and can read up to about a fifth higher than they would beside one of those three.", "The rest of the states lies in shells that aren't named, such as most elements' outer s, or in no orbital, as between the atoms. Most metals' empty p shells aren't projected on, so their neighbours' counts and shares take in part of that weight.", "These states are calculated without spin–orbit coupling, which would split Hg 5d and I 5p.", "The remaining notes are on the crystal's structure and ground state.", "r²SCAN+U+rVV10 can choose the wrong magnetic order, or give one to a crystal that really has none.", "With a U, an order of the d orbitals can distort a crystal far more than it really does."], "caution": "The crystal's structure or ground state is in some doubt; see the notes after the results.", "structure": {"cell": {"a": 6.991, "b": 7.246, "c": 10.378, "alpha": 89.92, "beta": 84.9, "gamma": 62.86}, "sites": [["K", "1a", 0, 0, 0], ["Hg", "1b", 0, 0, 0.5], ["Fe", "2i", 0.3295, 0.3218, 0.7505], ["I", "2i", 0.0282, 0.6778, 0.3113], ["I", "2i", 0.3201, 0.673, 0.6824], ["I", "2i", 0.3355, 0.3132, 0.9979], ["I", "2i", 0.3443, 0.0298, 0.3391]], "relaxed_in": "r²SCAN+U+rVV10 (U = 2.5 eV on Fe)", "starting_structure": "a calculated one from the Alexandria database"}, "values": {"filled_shells": {"K 3p": {"electrons_per_atom": 6.0, "centre_eV": -13.7, "lower_mark_eV": -13.7, "upper_mark_eV": -13.7}, "Hg 5d": {"electrons_per_atom": 10.0, "centre_eV": -6.62, "lower_mark_eV": -6.9, "upper_mark_eV": -6.1}, "Fe 3d": {"electrons_per_atom": 6.2, "centre_eV": -4.86, "lower_mark_eV": -5.9, "upper_mark_eV": -1.2}, "I 5p": {"electrons_per_atom": 5.5, "centre_eV": -1.87, "lower_mark_eV": -3.8, "upper_mark_eV": -0.7}}, "states_at_the_fermi_level_per_eV_per_atom": 0.34, "mean_states_per_eV_per_atom_in_ranges_from_the_fermi_level": {"−1.5 to 0 eV": 1.1, "−0.3 to 0 eV": 0.3, "0 to 0.3 eV": 0.28, "0 to 1.5 eV": 0.087}, "shares_at_the_fermi_level_percent": {"I 5p": 54, "Fe 3d": 42, "Hg 5d": 1, "the rest": 3}, "states_at_the_fermi_level_per_eV_per_atom_of_its_element": {"Hg 5d": 0.045, "Fe 3d": 0.85, "I 5p": 0.28}}, "ground_state": {"method": "r²SCAN+U+rVV10", "program": "our DFT code", "energy_above_hull_meV_per_atom": 103, "magnetic_order": "antiferromagnetic", "kind_of_order_is_decided_in_this_method": false}, "notes_on_the_results": {"notes": ["Within 1.5 eV of the Fermi level the density of states, per eV and atom and averaged over about 0.1 eV, is highest (1.60) at −0.85 eV. It stays above half of that from −2.83 to −0.43 eV, which reaches beyond those 1.5 eV. Unaveraged, it is under 0.002, as in a gap or a very light band, from about +0.33 to +1.33 eV.", "The remaining notes are on the crystal's structure and ground state.", "The crystal's relaxation began in space group P-3 with 12 atoms in the primitive cell, and didn't keep that symmetry.", "The magnetic order is undecided, since the states that were compared may fill their orbitals differently.", "The electrons with a U may settle in several states, and this is the lowest that a search found in this cell.", "The ground state's Fermi level lies about 0.3 eV below a gap of about 1.0 eV, with 2 holes between them for every 24 atoms.", "The crystal comes out as a metal with its U, which suits insulators: a U favours moments, and an order of charges or orbitals that would open a gap can be missed."]}, "run_times": {"this_property": ["Our DFT code, r²SCAN+U+rVV10 single point with density of states (24 atoms, 60 k-points, 378-point k-mesh for the density of states, spin-polarised): 11 min on 16 vCPUs (Intel Xeon)."]}}